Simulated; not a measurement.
{"formula": "Y3Ni2", "space_group": "Cmmm", "property": "orbital make-up of the electronic states", "method": {"name": "r²SCAN, with Löwdin's projections of the states", "program": "our DFT code", "known_error": "In our tests on 61 crystals, our DFT code and VASP agreed within 0.05 eV on a centre and 1 point on a share nine times in ten, but another choice of orbitals often changes a share by 10 to 60% of itself, and typically moves a centre by 0.1 eV, or by 0.3 for an early metal's d and 0.7 for a metal's p."}, "notes": ["Our DFT code projects the states on free atoms' orbitals, made orthogonal by Löwdin's method, and our own script averages over energy, so counts and shares are approximate.", "A shell's centre is the mean energy of the middle 80% of its filled states, over all its element's atoms, and its marks are the means around their 10% and 90% points. Its count includes its share of the bonds, so a formally empty shell has one too.", "Energies are from the Fermi level, and states are counted down to −12 eV, or −17 for Y 4d. A shell may have gaps between its marks, so its centre is a mean and needn't be a level. Weight in a distant band can pull a mark far out, and the centre too.", "Densities of states are of both spins, and are converged to about 5%, except beside narrow peaks and in dips. Those at the Fermi level are averaged over about 0.1 eV, so beside a steep edge they take in its tail.", "The rest of the states lies in shells that aren't named, such as most elements' outer s, or in no orbital, as between the atoms. Most metals' empty p shells aren't projected on, so their neighbours' counts and shares take in part of that weight.", "The d shell of Y is wide enough to take in part of the neighbours' states, so its weight in the filled states and at the Fermi level can be too high.", "The remaining notes are on the crystal's structure and ground state.", "r²SCAN can give a metal moments that are too large, or that the real one lacks, and can choose the wrong order."], "values": {"filled_shells": {"Y 4d": {"electrons_per_atom": 2.1, "centre_eV": -1.66, "lower_mark_eV": -3.3, "upper_mark_eV": -0.2}, "Ni 3d": {"electrons_per_atom": 8.9, "centre_eV": -1.87, "lower_mark_eV": -2.7, "upper_mark_eV": -1.1}}, "states_at_the_fermi_level_per_eV_per_atom": 0.82, "mean_states_per_eV_per_atom_in_ranges_from_the_fermi_level": {"−1.5 to 0 eV": 1.37, "−0.3 to 0 eV": 0.82, "0 to 0.3 eV": 0.94, "0 to 1.5 eV": 1.1}, "shares_at_the_fermi_level_percent": {"Y 4d": 65, "Ni 3d": 14, "the rest": 21}, "states_at_the_fermi_level_per_eV_per_atom_of_its_element": {"Y 4d": 0.89, "Ni 3d": 0.28}}, "structure": {"cell": {"a": 4.246, "b": 14.359, "c": 3.754}, "sites": [["Y", "2a", 0, 0, 0], ["Y", "4j", 0, 0.3461, 0.5], ["Ni", "4i", 0, 0.1996, 0]], "relaxed_in": "r²SCAN", "starting_structure": "a calculated one from the Alexandria database"}, "ground_state": {"method": "r²SCAN", "program": "our DFT code", "energy_above_hull_meV_per_atom": 32, "magnetic_order": "ferromagnetic"}, "notes_on_the_results": {"notes": ["Within 1.5 eV of the Fermi level the density of states, per eV and atom and averaged over about 0.1 eV, is highest (3.43) at −1.30 eV. It stays above half of that from −1.68 to −1.12 eV, which reaches beyond those 1.5 eV. Within 1.5 eV of the Fermi level it is lowest (0.29) at −0.75 eV.", "The remaining notes are on the crystal's structure and ground state.", "Another structure of this formula, a measured one (COD 2106470) in space group P4_12_12, lies 30 meV per atom below the crystal."]}, "run_times": {"this_property": ["Our DFT code, r²SCAN single point with density of states (5 atoms, 810 k-points, 4,608-point k-mesh for the density of states, spin-polarised): 52 s on 16 vCPUs (AMD EPYC)."]}}